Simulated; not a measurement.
{"material": "amorphous SiO₂/largely crystalline HfO₂ with an oxide layer of 75% Nb and 25% Te", "family": "dipole layers between amorphous silica and largely crystalline hafnia", "design": {"dopant": "Te", "codopant": "Nb", "share": 75}, "added_cations_1e14_per_cm2": {"Nb": 5.44, "Te": 1.81}, "method": "Learned potentials made this structure. NEP89 quenched the two films, and PET-MAD relaxed them, and then, with every mass set to 25 u, melted the middle of the stack at 5000 K, held it at 3200 K for 4.5 ps, cooled it to 1400 K in 9 ps and then to 100 K, and relaxed it. r²SCAN at 500 eV (PAW, Γ point, dipole correction) then relaxed it for up to 12 steps, towards 0.12 eV/Å. Atoms tagged 0 stayed where the potentials put them, and those tagged 2 moved as one body. The undoped stacks' and crystalline oxides' values were calculated beforehand in the DFT code, with the same PAW files. A threshold shift is the vacuum step of a blank, which is the same stack with a layer of HfO₂, less this stack's.", "check_against_measurements": "This method missed its check: for six elements, differences between mean shifts were 0.32 V off, where 0.25 was allowed and predicting no change gives 0.44. That supports a large change's direction, and not its size. The other quantities are unchecked. No measured shift was compared for Nb. No measured shift was compared for Te.", "limits": "There is no silicon channel, gate metal or fixed charge, and the layer was put at the interface by hand. The potentials have no explicit long-range electrostatics. PET-MAD's energies favour large dipoles more than r²SCAN's do, so it probably exaggerates differences between layers. The slab's free faces can set its gap. The melt's height is fixed by an assumed volume for each oxide, which the added thickness mostly repeats.", "note": "This is one small glass. Its step scatters from glass to glass by 0.6 to 1.2 V, depending on the layer, so only the mean of many is a prediction. A state's shares are as the DFT code divides it among the atoms, and another division would give other shares.", "zero_of_the_shifts": "The blank only adds HfO₂ to HfO₂, which should shift nothing, yet its vacuum step lies 0.26 ± 0.05 V from that of the stack with no layer, for an unknown cause. So the zero of these shifts is unsure by about that much, and those from the blank were mostly more negative than the measured ones.", "threshold_shift_of_all_cells_V": {"mean": -0.487, "standard_error": 0.064, "cells": 126, "mean_from_the_stack_with_no_layer": -0.21}, "r2SCAN": {"vacuum_step_hafnia_less_silica_eV": -0.701, "slab_gap_eV": 2.387, "highest_filled_state_shares": {"O": 0.73, "Si": 0.0, "Hf": 0.05, "Nb": 0.01, "Te": 0.21}, "lowest_empty_state_shares": {"O": 0.31, "Si": 0.01, "Hf": 0.01, "Nb": 0.67, "Te": 0.0}, "threshold_shift_V": -0.695, "largest_force_left_eV_per_angstrom": 0.077, "dopants": {"Nb": {"effective_coordination_number": 4.39, "oxygen_bond_angstrom": 1.898, "share_of_its_oxygens_on_Si": 0.42, "share_of_its_oxygens_on_Hf": 0.38}, "Te": {"effective_coordination_number": 3.41, "oxygen_bond_angstrom": 1.941, "share_of_its_oxygens_on_Si": 0.43, "share_of_its_oxygens_on_Hf": 0.43}}, "Si_O_Si_bridges": 39, "oxygens_on_one_Si": 18, "O_O_bonds": 0}, "structure_from_the_learned_potentials": {"cell_angstrom": [10.5, 10.5, 30.0], "elements": "O O Si O Si O O O O O Si Si O O O O O O O Si O O Si O O O O O Si O O O O Si O Si O Si O O Si O O O Si O O O Si O Si Si Si Si Si O O O O O O O O O Si Si Si Si O Si O Si O O O Hf O O O O O O O Hf Hf O O O O O Hf Hf O O O O O O Hf Hf O O Hf O Hf O O Hf Hf O Hf Hf O O Hf O Hf O O Hf O O O O O O Hf O Hf O O Hf O O O Hf O Hf Hf O O Hf Hf O O Nb O O Te O O O O Te Nb O O Nb O O O O O O O Nb O O Nb O Nb", "tags": "111011001000011111000100110010101011101010011011010000000011000001111111212212121112222111212211112111111221122112221222212122221122111211222112111111111111111111111111111", "positions_angstrom": [[4.225, 3.668, 11.437], [10.203, 4.333, 9.518], [1.057, 0.656, 9.178], [2.556, 7.418, 8.77], [7.614, 0.896, 15.954], [0.078, 2.001, 12.87], [2.048, 0.667, 7.943], [3.734, 3.728, 6.01], [1.272, 9.68, 9.836], [0.396, 8.59, 7.726], [4.088, 7.032, 8.42], [5.14, 9.681, 6.891], [4.251, 5.845, 7.332], [9.21, 4.208, 12.109], [5.127, 0.296, 11.859], [9.039, 2.214, 10.594], [0.415, 7.301, 10.154], [1.736, 3.703, 11.984], [7.866, 5.01, 7.621], [4.957, 4.532, 6.694], [5.914, 10.472, 8.092], [8.12, 10.488, 9.541], [1.022, 4.642, 8.583], [4.654, 8.32, 7.63], [4.546, 2.18, 13.835], [6.296, 8.952, 10.247], [7.579, 8.41, 7.921], [7.849, 2.363, 8.36], [3.926, 1.915, 20.08], [9.134, 9.117, 5.849], [9.221, 0.495, 19.195], [1.551, 3.405, 7.671], [7.531, 4.271, 9.984], [1.189, 8.236, 9.074], [3.786, 10.326, 14.093], [0.197, 7.73, 11.708], [4.591, 8.206, 11.981], [7.139, 3.821, 8.44], [3.157, 6.0, 11.752], [9.204, 5.132, 5.478], [2.841, 4.522, 11.134], [6.347, 9.361, 5.815], [3.873, 10.435, 6.218], [2.281, 4.8, 9.627], [5.804, 9.294, 11.756], [7.524, 7.031, 5.734], [5.756, 5.793, 12.111], [10.147, 1.019, 8.482], [2.306, 0.413, 6.36], [1.272, 1.746, 10.341], [7.704, 5.474, 6.072], [7.001, 9.549, 8.916], [0.225, 5.644, 5.865], [2.143, 3.384, 6.13], [7.676, 8.526, 6.296], [5.615, 3.677, 7.911], [6.231, 4.824, 5.665], [2.024, 1.841, 5.626], [4.83, 6.64, 9.794], [5.058, 4.828, 14.579], [0.423, 7.21, 5.409], [0.58, 5.734, 7.459], [1.295, 9.807, 5.694], [1.266, 4.502, 5.3], [0.193, 8.676, 6.134], [4.591, 6.694, 11.406], [9.023, 3.858, 10.553], [8.78, 1.397, 9.23], [7.088, 3.343, 13.158], [4.082, 0.921, 12.913], [2.557, 1.108, 12.383], [1.367, 2.131, 11.905], [9.174, 6.933, 22.865], [2.417, 0.874, 16.326], [7.425, 9.686, 24.638], [5.677, 8.397, 24.259], [3.982, 0.445, 20.775], [2.179, 4.413, 22.675], [0.497, 0.327, 21.052], [3.929, 2.003, 24.697], [0.248, 9.244, 16.963], [7.333, 0.337, 21.03], [1.749, 10.5, 18.823], [9.181, 3.154, 24.263], [0.426, 0.569, 23.164], [5.683, 4.405, 22.678], [0.43, 2.003, 24.692], [8.896, 5.513, 18.898], [7.367, 5.55, 21.033], [5.335, 2.36, 19.366], [9.175, 8.398, 24.257], [9.172, 9.504, 20.619], [3.922, 9.687, 24.633], [7.426, 7.246, 24.685], [0.402, 2.96, 20.822], [0.444, 5.458, 21.081], [3.977, 5.44, 21.018], [3.827, 8.452, 20.736], [7.426, 5.814, 23.158], [7.359, 1.472, 19.188], [4.553, 2.831, 16.554], [2.138, 5.275, 18.992], [5.637, 9.348, 20.493], [6.143, 7.264, 16.202], [5.555, 5.392, 16.468], [3.924, 7.248, 24.684], [3.926, 4.443, 24.63], [2.136, 4.198, 20.655], [0.494, 1.599, 19.36], [0.422, 9.689, 24.629], [3.925, 5.816, 23.158], [6.163, 9.039, 17.132], [5.829, 5.26, 18.832], [7.431, 2.001, 24.699], [3.927, 0.569, 23.171], [0.428, 4.444, 24.626], [1.995, 9.272, 20.495], [5.68, 9.656, 22.68], [2.177, 6.936, 22.86], [5.681, 3.152, 24.265], [2.179, 1.684, 22.876], [3.941, 3.045, 21.235], [5.676, 6.93, 22.868], [7.496, 8.273, 20.638], [2.174, 9.659, 22.675], [9.179, 4.408, 22.675], [2.18, 3.155, 24.261], [5.68, 1.68, 22.883], [7.282, 6.705, 19.321], [0.612, 10.317, 14.214], [9.177, 1.684, 22.879], [7.428, 0.566, 23.172], [8.99, 8.237, 14.597], [8.153, 8.039, 17.98], [3.785, 6.066, 17.076], [2.176, 8.4, 24.254], [7.737, 1.872, 17.227], [5.689, 4.158, 20.584], [0.426, 5.818, 23.153], [7.431, 4.442, 24.633], [9.171, 9.659, 22.678], [9.347, 4.319, 20.495], [9.258, 4.552, 17.066], [0.427, 7.248, 24.68], [9.912, 6.412, 16.556], [1.995, 9.398, 13.868], [9.966, 3.186, 18.472], [2.232, 8.477, 15.481], [3.554, 6.557, 18.898], [5.662, 7.968, 18.85], [9.338, 8.707, 11.792], [6.013, 0.493, 15.777], [10.136, 6.593, 12.696], [8.313, 7.56, 12.979], [5.453, 4.08, 12.968], [1.549, 8.391, 12.317], [6.178, 10.379, 18.772], [9.096, 2.953, 13.617], [0.249, 8.338, 20.428], [9.662, 3.864, 15.06], [2.368, 8.14, 18.481], [8.002, 9.863, 16.377], [8.295, 1.489, 14.618], [2.514, 2.379, 19.375], [7.411, 4.678, 16.637], [4.215, 1.283, 15.826], [6.946, 9.087, 12.863], [7.602, 3.12, 20.339], [2.256, 9.54, 17.14], [4.194, 9.776, 16.972], [9.353, 8.181, 16.488]]}, "structure_after_r2SCAN": {"cell_angstrom": [10.5, 10.5, 30.0], "elements": "O O Si O Si O O O O O Si Si O O O O O O O Si O O Si O O O O O Si O O O O Si O Si O Si O O Si O O O Si O O O Si O Si Si Si Si Si O O O O O O O O O Si Si Si Si O Si O Si O O O Hf O O O O O O O Hf Hf O O O O O Hf Hf O O O O O O Hf Hf O O Hf O Hf O O Hf Hf O Hf Hf O O Hf O Hf O O Hf O O O O O O Hf O Hf O O Hf O O O Hf O Hf Hf O O Hf Hf O O Nb O O Te O O O O Te Nb O O Nb O O O O O O O Nb O O Nb O Nb", "tags": "111011001000011111000100110010101011101010011011010000000011000001111111212212121112222111212211112111111221122112221222212122221122111211222112111111111111111111111111111", "positions_angstrom": [[4.258, 3.707, 11.387], [10.199, 4.322, 9.49], [1.05, 0.654, 9.174], [2.556, 7.418, 8.77], [7.65, 1.006, 15.88], [0.113, 2.016, 12.845], [2.048, 0.667, 7.943], [3.734, 3.728, 6.01], [1.279, 9.683, 9.83], [0.396, 8.59, 7.726], [4.088, 7.032, 8.42], [5.14, 9.681, 6.891], [4.251, 5.845, 7.332], [9.252, 4.265, 12.065], [5.126, 0.331, 11.754], [9.024, 2.229, 10.602], [0.398, 7.296, 10.135], [1.761, 3.726, 11.953], [7.866, 5.01, 7.621], [4.957, 4.532, 6.694], [5.914, 10.472, 8.092], [8.091, 10.503, 9.568], [1.022, 4.642, 8.583], [4.654, 8.32, 7.63], [4.574, 2.22, 13.75], [6.288, 8.92, 10.218], [7.579, 8.41, 7.921], [7.849, 2.363, 8.36], [3.975, 2.102, 20.002], [9.134, 9.117, 5.849], [9.272, 0.665, 19.098], [1.551, 3.405, 7.671], [7.523, 4.279, 9.975], [1.189, 8.236, 9.074], [3.843, 10.342, 14.001], [0.183, 7.738, 11.692], [4.587, 8.23, 11.955], [7.139, 3.821, 8.44], [3.17, 6.015, 11.738], [9.204, 5.132, 5.478], [2.868, 4.541, 11.109], [6.347, 9.361, 5.815], [3.873, 10.435, 6.218], [2.286, 4.823, 9.609], [5.792, 9.324, 11.709], [7.524, 7.031, 5.734], [5.771, 5.832, 12.108], [10.127, 0.993, 8.492], [2.306, 0.413, 6.36], [1.261, 1.774, 10.304], [7.704, 5.474, 6.072], [7.001, 9.549, 8.916], [0.225, 5.644, 5.865], [2.143, 3.384, 6.13], [7.676, 8.526, 6.296], [5.615, 3.677, 7.911], [6.231, 4.824, 5.665], [2.024, 1.841, 5.626], [4.837, 6.634, 9.784], [5.097, 4.859, 14.557], [0.423, 7.21, 5.409], [0.58, 5.734, 7.459], [1.295, 9.807, 5.694], [1.266, 4.502, 5.3], [0.193, 8.676, 6.134], [4.604, 6.708, 11.397], [9.02, 3.875, 10.534], [8.77, 1.4, 9.247], [7.128, 3.4, 13.105], [4.104, 0.952, 12.835], [2.587, 1.151, 12.312], [1.383, 2.159, 11.869], [9.223, 7.13, 22.766], [2.405, 0.956, 16.174], [7.474, 9.883, 24.54], [5.726, 8.594, 24.16], [4.02, 0.632, 20.688], [2.228, 4.61, 22.576], [0.556, 0.522, 20.951], [3.978, 2.2, 24.598], [0.297, 9.38, 16.866], [7.387, 0.523, 20.929], [1.802, 10.67, 18.714], [9.23, 3.352, 24.164], [0.475, 0.766, 23.066], [5.732, 4.602, 22.579], [0.479, 2.2, 24.593], [8.927, 5.649, 18.793], [7.398, 5.734, 20.937], [5.388, 2.541, 19.299], [9.224, 8.595, 24.158], [9.236, 9.683, 20.53], [3.971, 9.885, 24.534], [7.475, 7.443, 24.586], [0.439, 3.142, 20.705], [0.496, 5.639, 20.976], [4.028, 5.619, 20.895], [3.891, 8.646, 20.648], [7.475, 6.011, 23.06], [7.41, 1.643, 19.104], [4.571, 2.843, 16.513], [2.164, 5.431, 18.873], [5.697, 9.51, 20.407], [6.206, 7.415, 16.125], [5.632, 5.555, 16.397], [3.973, 7.445, 24.586], [3.976, 4.64, 24.532], [2.179, 4.373, 20.563], [0.54, 1.769, 19.25], [0.471, 9.886, 24.53], [3.974, 6.014, 23.06], [6.201, 9.2, 17.061], [5.896, 5.419, 18.703], [7.48, 2.198, 24.601], [3.976, 0.766, 23.072], [0.477, 4.641, 24.527], [2.064, 9.464, 20.412], [5.729, 9.853, 22.581], [2.226, 7.133, 22.762], [5.73, 3.349, 24.166], [2.228, 1.881, 22.778], [3.987, 3.222, 21.167], [5.725, 7.127, 22.77], [7.572, 8.447, 20.544], [2.223, 9.856, 22.576], [9.228, 4.606, 22.576], [2.228, 3.352, 24.162], [5.729, 1.878, 22.785], [7.335, 6.868, 19.23], [0.7, 10.299, 14.152], [9.226, 1.881, 22.78], [7.477, 0.764, 23.073], [8.967, 8.356, 14.524], [8.238, 8.167, 17.905], [3.81, 6.194, 16.949], [2.224, 8.597, 24.155], [7.762, 2.016, 17.124], [5.733, 4.344, 20.487], [0.475, 6.016, 23.054], [7.48, 4.639, 24.534], [9.22, 9.856, 22.58], [9.399, 4.497, 20.411], [9.325, 4.699, 16.968], [0.476, 7.445, 24.582], [9.981, 6.556, 16.448], [2.072, 9.364, 13.808], [10.041, 3.326, 18.324], [2.309, 8.504, 15.446], [3.559, 6.701, 18.746], [5.73, 8.133, 18.768], [9.346, 8.746, 11.738], [6.065, 0.575, 15.672], [10.085, 6.639, 12.7], [8.295, 7.65, 12.936], [5.476, 4.099, 12.95], [1.562, 8.357, 12.274], [6.216, 10.554, 18.679], [9.142, 3.005, 13.569], [0.315, 8.531, 20.354], [9.718, 3.932, 14.99], [2.387, 8.293, 18.409], [8.063, 9.995, 16.334], [8.347, 1.536, 14.53], [2.564, 2.56, 19.298], [7.48, 4.831, 16.521], [4.242, 1.33, 15.741], [6.945, 9.177, 12.809], [7.661, 3.301, 20.239], [2.259, 9.684, 17.04], [4.225, 9.932, 16.887], [9.392, 8.311, 16.404]]}, "run_times": ["melt and quench of 2 cells with the learned potential PET-MAD, 64 runs (171 atoms): 3,088 to 7,959 s each on 4 vCPUs (AMD EPYC, Intel Xeon).", "r²SCAN relaxation, 128 runs (171 atoms): 127 to 1,144 s each on 16 vCPUs (AMD EPYC, Intel Xeon).", "HSE06 single point, 4 runs (171 atoms): 452 to 833 s each on 16 vCPUs (AMD EPYC, Intel Xeon)."]}